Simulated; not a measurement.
{"formula": "La4PtAu3", "space_group": "Pmm2", "property": "surface energy and work function", "of": {"face": "(0 1 1)", "terminations": ["half a plane of Au, with Au at 0.77 Å and La at 0.98 Å beneath it as cut", "half a plane of Au, with La at 0.25 Å beneath it as cut"]}, "method": {"name": "r²SCAN on a slab", "program": "dft", "known_error": "In our r²SCAN tests, work functions were 0.2 eV too low on average and up to 0.7 (37 faces of 16 crystals), and five elements' mean surface energies within 21% of measurement; compounds' are untested."}, "notes": ["The surface stress is rough: in our test on one face of a metal, it went from 0.8 to 1.9 N/m with the mesh and the thickness.", "The cut leaves half of one plane on each side, and a face that ends in a whole plane can have very different values.", "The cut breaks 19.2 La–Au (3.13 to 3.32 Å), 8.1 La–La (3.81 to 4.00 Å), 4.0 La–Pt (3.14 Å), 2.0 Au–Au (3.11 Å) and 2.0 Pt–Au (3.14 Å) bonds per nm², for the two new faces together.", "The slab's two sides differ, so its energy and stress are their means, and any pair of numbers is in the order of the terminations.", "The slab is bare and stoichiometric. A learned potential (PET-OMat) chose its cut and starting positions, from which r²SCAN relaxed it, with its middle held. A reconstruction may have been missed, and no other thickness was tried.", "The values leave out spin–orbit coupling."], "structure": {"cell": {"a": 3.991, "b": 4.754, "c": 11.424}, "sites": [["La", "1a", 0, 0, 0], ["La", "1b", 0, 0.5, 0.2807], ["La", "1c", 0.5, 0, 0.5189], ["La", "1d", 0.5, 0.5, 0.7796], ["Pt", "1a", 0, 0, 0.7361], ["Au", "1b", 0, 0.5, 0.5571], ["Au", "1c", 0.5, 0, 0.2324], ["Au", "1d", 0.5, 0.5, 0.0572]], "relaxed_in": "r²SCAN", "starting_structure": "a calculated one from the Alexandria database", "slab": {"atoms": 48, "thickness_A": 13.2, "surface_cell": {"a": 3.99, "b": 24.75, "gamma": 90.0}}}, "values": {"mean_surface_energy_J_per_m2": 1.11, "work_function_eV": [3.4, 2.83], "mean_tensile_surface_stress_averaged_over_directions_N_per_m": 0.4, "outer_atoms_move_out_from_slab_middle_A": [{"Au": -0.1}, {"Au": -0.13}]}, "ground_state": {"method": "r²SCAN", "program": "dft", "energy_above_hull_meV_per_atom": 4, "magnetic_order": "none"}, "notes_on_the_results": {"notes": ["Another cut of this face gives 1.12 J/m², as the mean of its two sides."]}, "run_times": {"this_property": ["The learned potential PET-OMat, first guess at the structure, which DFT may not use (8 atoms): 8 s on 4 vCPUs (Intel Xeon).", "The learned potential PET-OMat, screening and relaxations of candidate slabs, 3 runs (at most 112 atoms): from 33 s (1 face) to 3.4 min (13 faces) on 16 vCPUs (AMD EPYC), summing to 4.9 min.", "r²SCAN relaxation in a fixed cell, 5 runs (cell with vacuum): from 12 s (8 atoms, 80 k-points, 4 steps) to 6.2 min (48 atoms, 20 k-points, 5 steps) on 16 vCPUs, summing to 8.7 min.", "r²SCAN single point, 2 runs (8 atoms, 168 k-points, cell with vacuum): 54 to 89 s each on 4 vCPUs (Intel Xeon).", "r²SCAN single point, 7 runs: from 21 s (8 atoms, 980 k-points) to 3.0 min (48 atoms, 42 k-points, cell with vacuum) on 16 vCPUs, summing to 8.2 min.", "Together these used 6.0 vCPU-hours.", "These runs were for 5 cuts of its faces together."]}}